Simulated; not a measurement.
{"formula": "Sc6Rh2O", "space_group": "P2_1/c", "property": "magnetic moments under pressure", "method": {"name": "r²SCAN, from cells of slightly less and more volume with the shape and atoms relaxed, at 0 K", "program": "dft", "known_error": "In our tests of r²SCAN on three strongly magnetic metals, the net moment's fall with pressure was within 12% of the measured one in two of them, but three times too small in YFe₂, and in 29 crystals whose d ln m/d ln V was 1 or more, another meta-GGA found no magnetic order in half, and typically differed by a factor of two in the rest."}, "caution": "Some of these results are doubtful; see the notes after them.", "structure": {"cell": {"a": 5.933, "b": 8.307, "c": 8.037, "beta": 123.65}, "sites": [["Sc", "4e", 0.1832, 0.0397, 0.3305], ["Sc", "4e", 0.215, 0.7407, 0.5654], ["Sc", "4e", 0.3432, 0.1283, 0.03], ["Rh", "4e", 0.2664, 0.078, 0.6826], ["O", "2a", 0, 0, 0]], "relaxed_in": "r²SCAN", "starting_structure": "a calculated one from the Alexandria database"}, "values": {"log_moment_slope_with_log_volume": 2.93, "hydrostatic_bulk_modulus_GPa": 102}, "ground_state": {"method": "r²SCAN", "program": "dft", "energy_above_hull_meV_per_atom": 33, "magnetic_order": "ferromagnetic", "kind_of_order_is_decided_in_this_method": false}, "notes_on_the_results": {"notes": ["With 2% less and more volume (steps of 0.02 in ln V), and the shape and atoms relaxed, in the same magnetic order, the pressure changes by +2.12 and −1.95 GPa, which is a bulk modulus of 102 GPa. Each 1% of volume changes a by 0.35%, b by 0.36% and c by 0.28%, and the angles too.", "The integral of the spin density's size, which is 0.11 μB per atom, changes by −5.56% when squeezed and by +6.15% when stretched, so d ln m/d ln V is 2.93. The net moment changes by −0.045 and +0.049 μB per formula unit.", "Its elastic constants didn't settle whether the structure is mechanically stable, and these results are for it with its symmetry kept.", "The remaining notes are on the crystal's structure and ground state.", "The magnetic order is undecided, since the lowest states are too close to rank with confidence. DFT often gives a metal weak moments that the real one lacks, so this one's may not be real."]}, "run_times": {"this_property": ["r²SCAN relaxation in a fixed cell, 7 runs (18 atoms, 270 k-points, spin-polarised): from 1.8 min (2 steps) to 5.5 min (4 steps) on 16 vCPUs (Intel Xeon), summing to 25 min."]}}